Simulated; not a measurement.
{"formula": "LaNiP", "space_group": "I4_1md", "property": "orbital make-up of the electronic states", "method": {"name": "r²SCAN, with Löwdin's projections of the states", "program": "our DFT code", "known_error": "In our tests on 61 crystals, our DFT code and VASP agreed within 0.05 eV on a centre and 1 point on a share nine times in ten, but another choice of orbitals often changes a share by 10 to 60% of itself, and typically moves a centre by 0.1 eV, or by 0.3 for an early metal's d and 0.7 for a metal's p."}, "notes": ["Our DFT code projects the states on free atoms' orbitals, made orthogonal by Löwdin's method, and our own script averages over energy, so counts and shares are approximate.", "A shell's centre is the mean energy of the middle 80% of its filled states, over all its element's atoms, and its marks are the means around their 10% and 90% points. Its count includes its share of the bonds, so a formally empty shell has one too.", "Energies are from the Fermi level, and states are counted down to −12 eV, or −17 for La 5d and P 3p. A shell may have gaps between its marks, so its centre is a mean and needn't be a level. Weight in a distant band can pull a mark far out, and the centre too.", "Densities of states are of both spins, and are converged to about 5%, except beside narrow peaks and in dips. Those at the Fermi level are averaged over about 0.1 eV, so beside a steep edge they take in its tail.", "The rest of the states lies in shells that aren't named, such as most elements' outer s, or in no orbital, as between the atoms. Most metals' empty p shells aren't projected on, so their neighbours' counts and shares take in part of that weight.", "The d shell of La is wide enough to take in part of the neighbours' states, so its weight in the filled states and at the Fermi level can be too high.", "The f shell of La is empty in the free atom, so its count is mixed in from other states, and its weight in the filled states and at the Fermi level depends much on the projection."], "values": {"filled_shells": {"La 5d": {"electrons_per_atom": 2.2, "centre_eV": null, "lower_mark_eV": null, "upper_mark_eV": -0.6}, "La 4f": {"electrons_per_atom": 0.2, "centre_eV": -1.96, "lower_mark_eV": -5.1, "upper_mark_eV": -0.4}, "Ni 3d": {"electrons_per_atom": 8.9, "centre_eV": -1.92, "lower_mark_eV": -3.5, "upper_mark_eV": -0.9}, "P 3p": {"electrons_per_atom": 3.9, "centre_eV": -3.49, "lower_mark_eV": -5.2, "upper_mark_eV": -1.0}}, "states_at_the_fermi_level_per_eV_per_atom": 0.48, "mean_states_per_eV_per_atom_in_ranges_from_the_fermi_level": {"−1.5 to 0 eV": 0.85, "−0.3 to 0 eV": 0.34, "0 to 0.3 eV": 0.47, "0 to 1.5 eV": 0.45}, "shares_at_the_fermi_level_percent": {"La 5d": 44, "Ni 3d": 23, "P 3p": 14, "La 4f": 4, "the rest": 15}, "states_at_the_fermi_level_per_eV_per_atom_of_its_element": {"La 5d": 0.63, "La 4f": 0.064, "Ni 3d": 0.33, "P 3p": 0.2}}, "structure": {"cell": {"a": 4.064, "c": 13.86}, "sites": [["La", "4a", 0, 0, 0], ["Ni", "4a", 0, 0, 0.412], ["P", "4a", 0, 0, 0.5818]], "relaxed_in": "r²SCAN", "starting_structure": "a calculated one from the Alexandria database"}, "ground_state": {"method": "r²SCAN", "program": "our DFT code", "energy_above_hull_meV_per_atom": 11, "magnetic_order": "none"}, "notes_on_the_results": {"notes": ["Part of La 5d lies far down, among the s bands, which pull its lower mark down to −8.6 eV, and can pull its centre too, which comes out at −2.99 eV, so neither is given as a value.", "Within 1.5 eV of the Fermi level the density of states, per eV and atom and averaged over about 0.1 eV, is highest (1.52) at −1.40 eV. It stays above half of that from −2.48 to −0.58 eV, which reaches beyond those 1.5 eV. Within 1.5 eV of the Fermi level it is lowest (0.10) at +1.35 eV.", "The remaining notes are on the crystal's structure and ground state.", "The crystal lies 11 meV per atom above another structure of this formula, in space group P6_3/mmc."]}, "run_times": {"this_property": ["Our DFT code, r²SCAN single point with density of states (6 atoms, 9×9×9 k-mesh, 17×17×17 k-mesh for the density of states): 21 s on 16 vCPUs (AMD EPYC)."]}}